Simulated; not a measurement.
{"material": "amorphous Hf₀.₈Al₀.₂O₁.₉ on GaAs", "family": "amorphous insulators on silicon, germanium and other cubic channels", "design": {"channel": "GaAs", "host": "Hf", "guest": "Al", "share": 0.2, "nitrogen": 0}, "what": "one cell of amorphous Hf₀.₈Al₀.₂O₁.₉", "formula": "Al8Hf32O76", "method": "Quenched from the melt with the learned potential PET-MAD, which also gave the vibrations, and relaxed with its cell in r²SCAN (our DFT code). The gap with vibrations is from one snapshot, so its difference from the gap at rest is noisy. A gap is at Γ. It passes over one filled level for every 20 anions, and up to as many empty ones that are spread over fewer than ten atoms. The optical permittivity is from r²SCAN in VASP.", "check_against_measurements": {"summary": "This method failed its check, against internal photoemission from one group on 12 channels and photoemission from seven groups on silicon. Between channels, a change in the insulator's conduction edge over the channel's valence edge was 0.68 eV off (root mean square), where 0.5 was allowed and predicting no change gives 0.70. A change of insulator was 0.69 eV off for electrons, against 0.64, and 0.87 for holes, against 0.92. Without silica, both were about twice as far off as predicting no change. Against internal photoemission, the conduction edges of insulators other than silica lay 0.5 eV too low on silicon, on average, and 0.5 eV too high on germanium. Barriers for holes were 0.7 eV too high on average, and Al₂O₃'s and HfO₂'s on silicon 0.9 to 2.3 eV too high. Nine of the alloy channels weren't compared, SiGe among them. The channel's gap, which the barrier for electrons subtracts, is unchecked, as are the density, the permittivity and the bonds.", "properties": {}}, "caveats": ["By our own rule, a cell is partly crystallised if its cations' strongest Bragg peak is over half a perfect crystal's. Glassy ones have 0.15 to 0.4 of it, and some lie between.", "The hybrid's gaps of these glasses can miss those of real films by about 2 eV either way. Silica's is 9.9 eV against a measured 8.9 (Afanas'ev and Stesmans, 2000)."], "quench_ps": 13.8, "partly_crystallised": false, "density_g_cm3": 7.706, "optical_permittivity_zz": 3.814, "gap_ev": {"r2scan": 4.572, "hse06": 5.661, "dielectric_dependent_pbe0": 6.54, "dielectric_dependent_pbe0_with_vibrations": 6.411}, "cations": {"Al": {"anions_around": 4.0, "median_bond_angstrom": 1.783}, "Hf": {"anions_around": 6.156, "median_bond_angstrom": 2.097}}, "largest_force_left_ev_angstrom": 0.04, "structure_from_learned_potential": {"lattice_angstrom": [[11.543, 0.0, 0.0], [0.0, 11.543, 0.0], [0.0, 0.0, 11.543]], "sites_fractional": [["O", 0.6176, 0.1752, 0.3747], ["O", 0.8374, 0.0589, 0.441], ["O", 0.9571, 0.6347, 0.5778], ["O", 0.2634, 0.3309, 0.5524], ["Hf", 0.3152, 0.4878, 0.4803], ["Hf", 0.1702, 0.937, 0.5216], ["Al", 0.6304, 0.6424, 0.9143], ["Hf", 0.8222, 0.2771, 0.1111], ["O", 0.2165, 0.5628, 0.0105], ["O", 0.9041, 0.4398, 0.1598], ["O", 0.9949, 0.9082, 0.4807], ["Hf", 0.5058, 0.8924, 0.9136], ["O", 0.8452, 0.4313, 0.6891], ["O", 0.12, 0.4702, 0.217], ["Al", 0.7673, 0.152, 0.3431], ["Hf", 0.8792, 0.9093, 0.3426], ["Al", 0.696, 0.6835, 0.4464], ["O", 0.0713, 0.3265, 0.7838], ["O", 0.3103, 0.3764, 0.8276], ["Hf", 0.0743, 0.1657, 0.7361], ["O", 0.6245, 0.8835, 0.1734], ["Hf", 0.2086, 0.9821, 0.9714], ["O", 0.47, 0.7915, 0.0525], ["Hf", 0.3226, 0.2375, 0.9463], ["O", 0.0267, 0.6685, 0.3362], ["O", 0.8015, 0.9329, 0.6958], ["Hf", 0.4874, 0.5772, 0.2799], ["O", 0.6484, 0.6669, 0.295], ["O", 0.3987, 0.5781, 0.1285], ["O", 0.4622, 0.9434, 0.3784], ["O", 0.2337, 0.8119, 0.4131], ["O", 0.3446, 0.4511, 0.3066], ["O", 0.6983, 0.6491, 0.0577], ["Hf", 0.3826, 0.6167, 0.7659], ["O", 0.7597, 0.584, 0.8636], ["O", 0.385, 0.4924, 0.6448], ["O", 0.7705, 0.1665, 0.7633], ["O", 0.2898, 0.8964, 0.1151], ["O", 0.4283, 0.1965, 0.8005], ["Hf", 0.5005, 0.0813, 0.4703], ["Hf", 0.6395, 0.8396, 0.6686], ["Hf", 0.3527, 0.0371, 0.7347], ["O", 0.4248, 0.7491, 0.2854], ["Hf", 0.782, 0.0846, 0.6026], ["O", 0.9397, 0.1876, 0.6273], ["O", 0.9819, 0.4405, 0.4302], ["O", 0.8108, 0.7896, 0.4479], ["O", 0.9788, 0.5253, 0.8849], ["Hf", 0.6698, 0.0461, 0.1102], ["O", 0.1799, 0.043, 0.3692], ["Hf", 0.2758, 0.4466, 0.1349], ["Hf", 0.5016, 0.2503, 0.2298], ["Hf", 0.8258, 0.0303, 0.8766], ["O", 0.9658, 0.6577, 0.0865], ["O", 0.1258, 0.8119, 0.9702], ["O", 0.5235, 0.3441, 0.5512], ["O", 0.199, 0.5974, 0.7754], ["O", 0.8111, 0.1268, 0.0179], ["Hf", 0.8529, 0.5352, 0.0098], ["Al", 0.0338, 0.5761, 0.4628], ["O", 0.4099, 0.7302, 0.6439], ["Hf", 0.975, 0.8399, 0.0752], ["O", 0.7881, 0.3785, 0.9836], ["Hf", 0.3999, 0.3174, 0.6726], ["O", 0.8574, 0.8859, 0.9688], ["O", 0.7435, 0.2561, 0.5552], ["O", 0.3832, 0.0173, 0.9267], ["O", 0.5059, 0.5705, 0.8734], ["Hf", 0.1155, 0.0981, 0.2015], ["O", 0.0571, 0.0022, 0.0643], ["O", 0.1725, 0.1021, 0.5992], ["O", 0.4388, 0.6072, 0.444], ["Hf", 0.926, 0.8018, 0.61], ["Hf", 0.4103, 0.7874, 0.4755], ["O", 0.193, 0.3445, 0.0106], ["O", 0.2395, 0.127, 0.0869], ["Al", 0.8335, 0.2882, 0.6805], ["O", 0.1102, 0.8169, 0.6323], ["O", 0.6122, 0.7741, 0.8338], ["O", 0.6428, 0.992, 0.9455], ["O", 0.8194, 0.2897, 0.3109], ["Hf", 0.147, 0.4536, 0.874], ["Al", 0.0582, 0.6061, 0.1941], ["Hf", 0.8772, 0.5854, 0.7392], ["Al", 0.1308, 0.7837, 0.3078], ["Hf", 0.9983, 0.3561, 0.2889], ["Hf", 0.1454, 0.7662, 0.7971], ["O", 0.6993, 0.5357, 0.4798], ["O", 0.8392, 0.8098, 0.2008], ["O", 0.6258, 0.0113, 0.5709], ["O", 0.9858, 0.0534, 0.827], ["Hf", 0.3022, 0.7174, 0.0535], ["O", 0.9703, 0.7439, 0.7785], ["O", 0.1448, 0.2564, 0.3212], ["Hf", 0.2418, 0.1915, 0.4472], ["O", 0.5015, 0.0731, 0.1667], ["O", 0.038, 0.8991, 0.2534], ["O", 0.3418, 0.9388, 0.5693], ["O", 0.4018, 0.3133, 0.0999], ["O", 0.181, 0.5774, 0.4909], ["Al", 0.7013, 0.7486, 0.1749], ["O", 0.3923, 0.1507, 0.5896], ["O", 0.7655, 0.7146, 0.6602], ["O", 0.2131, 0.1365, 0.8522], ["O", 0.4967, 0.9386, 0.7426], ["Hf", 0.4472, 0.9006, 0.2025], ["O", 0.9836, 0.2081, 0.1742], ["O", 0.3923, 0.1883, 0.3595], ["Hf", 0.6588, 0.3763, 0.4544], ["O", 0.329, 0.7517, 0.8815], ["O", 0.5696, 0.4042, 0.2984], ["O", 0.5893, 0.7777, 0.5124], ["O", 0.1763, 0.7071, 0.1853], ["O", 0.6571, 0.2249, 0.1476], ["O", 0.7915, 0.0408, 0.2388], ["O", 0.2187, 0.9308, 0.7927]]}, "structure_after_r2scan": {"lattice_angstrom": [[11.573, 0.029, 0.006], [0.029, 11.639, 0.123], [0.006, 0.123, 11.429]], "sites_fractional": [["O", 0.6147, 0.1706, 0.3782], ["O", 0.8442, 0.0642, 0.4396], ["O", 0.956, 0.6354, 0.5763], ["O", 0.2689, 0.3275, 0.5516], ["Hf", 0.313, 0.4875, 0.4815], ["Hf", 0.1718, 0.9378, 0.5216], ["Al", 0.6305, 0.645, 0.9131], ["Hf", 0.821, 0.2797, 0.1131], ["O", 0.2104, 0.5609, 0.0156], ["O", 0.9113, 0.4379, 0.157], ["O", 0.997, 0.9063, 0.479], ["Hf", 0.5177, 0.899, 0.9132], ["O", 0.8478, 0.4305, 0.6894], ["O", 0.1211, 0.4713, 0.2231], ["Al", 0.7636, 0.1529, 0.3427], ["Hf", 0.8779, 0.9119, 0.3435], ["Al", 0.6924, 0.687, 0.4497], ["O", 0.0711, 0.3256, 0.7866], ["O", 0.3093, 0.3763, 0.8299], ["Hf", 0.0791, 0.1685, 0.7362], ["O", 0.6222, 0.8843, 0.1561], ["Hf", 0.207, 0.9815, 0.9696], ["O", 0.4656, 0.7922, 0.0442], ["Hf", 0.3223, 0.2387, 0.95], ["O", 0.0229, 0.6655, 0.3357], ["O", 0.8102, 0.9362, 0.6958], ["Hf", 0.4875, 0.5762, 0.2787], ["O", 0.6445, 0.6741, 0.2967], ["O", 0.398, 0.5744, 0.1272], ["O", 0.4702, 0.9346, 0.3713], ["O", 0.2311, 0.8116, 0.4139], ["O", 0.3474, 0.4478, 0.3091], ["O", 0.697, 0.6514, 0.0587], ["Hf", 0.3741, 0.6128, 0.7633], ["O", 0.7587, 0.585, 0.8633], ["O", 0.3842, 0.4893, 0.6449], ["O", 0.7775, 0.1689, 0.7603], ["O", 0.2874, 0.8942, 0.1136], ["O", 0.4305, 0.196, 0.807], ["Hf", 0.4964, 0.0684, 0.4715], ["Hf", 0.6489, 0.8436, 0.6689], ["Hf", 0.3545, 0.0381, 0.7372], ["O", 0.4201, 0.7466, 0.2766], ["Hf", 0.7849, 0.0872, 0.6002], ["O", 0.947, 0.1881, 0.6236], ["O", 0.9774, 0.4361, 0.4318], ["O", 0.8031, 0.797, 0.4506], ["O", 0.9755, 0.5202, 0.8891], ["Hf", 0.6691, 0.0508, 0.1072], ["O", 0.1768, 0.0448, 0.3699], ["Hf", 0.275, 0.4439, 0.1383], ["Hf", 0.5034, 0.2489, 0.233], ["Hf", 0.8314, 0.0369, 0.8782], ["O", 0.9627, 0.6594, 0.0874], ["O", 0.1212, 0.8158, 0.9687], ["O", 0.5293, 0.3495, 0.5542], ["O", 0.1912, 0.5919, 0.7741], ["O", 0.8138, 0.1323, 0.0191], ["Hf", 0.8499, 0.5379, 0.0134], ["Al", 0.0288, 0.5709, 0.4625], ["O", 0.377, 0.7277, 0.6369], ["Hf", 0.9747, 0.8408, 0.0771], ["O", 0.7751, 0.3867, 0.9926], ["Hf", 0.4059, 0.3162, 0.6742], ["O", 0.857, 0.8908, 0.9706], ["O", 0.7494, 0.2581, 0.5511], ["O", 0.3842, 0.0086, 0.9258], ["O", 0.5062, 0.5795, 0.8667], ["Hf", 0.1149, 0.0974, 0.2009], ["O", 0.0569, 0.0026, 0.0664], ["O", 0.1791, 0.1001, 0.6013], ["O", 0.4356, 0.6069, 0.4416], ["Hf", 0.9287, 0.8011, 0.612], ["Hf", 0.407, 0.7844, 0.4706], ["O", 0.1917, 0.343, 0.016], ["O", 0.2399, 0.1251, 0.0858], ["Al", 0.8418, 0.2889, 0.6748], ["O", 0.1096, 0.8206, 0.635], ["O", 0.6213, 0.7797, 0.8358], ["O", 0.6474, 0.0055, 0.9377], ["O", 0.8164, 0.2901, 0.3083], ["Hf", 0.1439, 0.4523, 0.8772], ["Al", 0.0584, 0.6053, 0.1929], ["Hf", 0.8779, 0.5829, 0.7403], ["Al", 0.1265, 0.7802, 0.3108], ["Hf", 0.0005, 0.3543, 0.2902], ["Hf", 0.1469, 0.7641, 0.7985], ["O", 0.6996, 0.539, 0.4793], ["O", 0.8367, 0.8125, 0.2028], ["O", 0.6319, 0.0087, 0.5689], ["O", 0.9929, 0.0584, 0.8326], ["Hf", 0.3013, 0.7146, 0.0553], ["O", 0.9719, 0.738, 0.78], ["O", 0.1499, 0.2588, 0.3205], ["Hf", 0.2445, 0.1906, 0.4476], ["O", 0.5013, 0.0742, 0.1637], ["O", 0.0359, 0.8961, 0.2546], ["O", 0.3494, 0.948, 0.5559], ["O", 0.4016, 0.3118, 0.1024], ["O", 0.1759, 0.5712, 0.4894], ["Al", 0.701, 0.7521, 0.1732], ["O", 0.4016, 0.1516, 0.5937], ["O", 0.7689, 0.7167, 0.6619], ["O", 0.2185, 0.1351, 0.8513], ["O", 0.4968, 0.9345, 0.7398], ["Hf", 0.4463, 0.9, 0.1953], ["O", 0.9837, 0.2073, 0.1786], ["O", 0.3932, 0.1797, 0.3597], ["Hf", 0.6624, 0.3805, 0.4541], ["O", 0.3154, 0.7382, 0.8812], ["O", 0.5716, 0.4049, 0.2979], ["O", 0.5829, 0.7715, 0.5237], ["O", 0.1735, 0.7075, 0.1865], ["O", 0.6574, 0.225, 0.1503], ["O", 0.7832, 0.0391, 0.2419], ["O", 0.2223, 0.9295, 0.791]]}, "run_times": ["r²SCAN and HSE06 on the channel's crystal in our DFT code (8 atoms): 46 s on 16 vCPUs (Intel Xeon).", "melt, quench and vibrations of the glass with PET-MAD, 6 runs (116 atoms): 1,861 to 2,797 s each on 4 vCPUs (AMD EPYC).", "r²SCAN relaxation of the glass in our DFT code, 6 runs (116 atoms): 190 to 754 s each on 16 vCPUs (AMD EPYC, Intel Xeon).", "levels of the glass in our DFT code, once with HSE06 and twice with dielectric-dependent PBE0, 6 runs (116 atoms): 586 to 992 s each on 16 vCPUs (AMD EPYC, Intel Xeon).", "melt and quench of the insulator on the channel with PET-MAD, 10 runs (216 atoms): 429 to 3,243 s each on 16 vCPUs (AMD EPYC, Intel Xeon).", "r²SCAN relaxation of the stack in our DFT code, 10 runs (216 atoms): 249 to 667 s each on 16 vCPUs (AMD EPYC, Intel Xeon)."]}